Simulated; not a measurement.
{"formula": "CrRhIr", "space_group": "I4mm", "property": "magnetic ordering temperature, exchange couplings and magnons", "method": {"name": "r²SCAN linear response, with a classical Monte Carlo", "program": "The DFT code and UppASD 6.0.2"}, "notes": ["The spins are turned slightly, with all the electrons free to relax, and the energy is mapped on E = −Σ J e·e over pairs of unit vectors, so a positive J favours parallel spins.", "The model leaves out anisotropy, which can hold a collinear order against a small gain.", "The Curie–Weiss temperature is much rougher than an ordering temperature, and can have the wrong sign where couplings compete.", "A coupling's neighbours are the number of such pairs that an atom of its first site has, on average.", "The values leave out spin–orbit coupling.", "The remaining notes are on the crystal's structure and ground state.", "r²SCAN puts the magnetic metals Cr, Fe and Co too low in energy beside many of their compounds, so one that has been made can seem unstable, most of all where that element is among its competing phases.", "r²SCAN can give a metal moments that are too large, or that the real one lacks, and can choose the wrong order.", "r²SCAN's large moments on Cr made several metals' volumes over 5% too large in our tests."], "caution": "Some of these results are doubtful; see the notes after them.", "structure": {"cell": {"a": 2.684, "c": 11.367}, "sites": [["Cr", "2a", 0, 0, 0], ["Rh", "2a", 0, 0, 0.3353], ["Ir", "2a", 0, 0, 0.6632]], "relaxed_in": "r²SCAN", "starting_structure": "a calculated one from the Alexandria database"}, "values": {"neel_temperature_K": null, "mean_field_temperature_K": null, "curie_weiss_temperature_K": -922, "model_keeps_the_order": false, "magnon_bandwidth_meV": null, "mean_spins_with_what_they_induce_μB": {"Cr": 1.82}, "chief_couplings": [{"pair": "Cr–Cr", "distance_Å": 2.68, "neighbours": 4, "spins": "opposed", "J_meV": -76.6}, {"pair": "Cr–Cr", "distance_Å": 3.8, "neighbours": 2, "spins": "parallel", "J_meV": 5.6}, {"pair": "Cr–Cr", "distance_Å": 3.8, "neighbours": 2, "spins": "parallel", "J_meV": 0.5}, {"pair": "Cr–Cr", "distance_Å": 5.37, "neighbours": 4, "spins": "parallel", "J_meV": 7.2}, {"pair": "Cr–Cr", "distance_Å": 6.0, "neighbours": 8, "spins": "half opposed", "J_meV": -1.1}, {"pair": "Cr–Cr", "distance_Å": 6.0, "neighbours": 4, "spins": "opposed", "J_meV": 0.6}, {"pair": "Cr–Cr", "distance_Å": 6.0, "neighbours": 4, "spins": "opposed", "J_meV": 0.1}, {"pair": "Cr–Cr", "distance_Å": 7.09, "neighbours": 8, "spins": "opposed", "J_meV": 3.2}, {"pair": "Cr–Cr", "distance_Å": 7.09, "neighbours": 8, "spins": "parallel", "J_meV": 1.8}, {"pair": "Cr–Cr", "distance_Å": 8.05, "neighbours": 8, "spins": "half opposed", "J_meV": -4.2}, {"pair": "Cr–Cr", "distance_Å": 8.05, "neighbours": 4, "spins": "opposed", "J_meV": -0.5}]}, "ground_state": {"method": "r²SCAN", "program": "dft", "energy_above_hull_meV_per_atom": 57, "magnetic_order": "antiferromagnetic"}, "notes_on_the_results": {"notes": ["In this calculation it is a metal.", "All of one atom's couplings add up to: Cr +336 meV. In such a sum each counts as positive where it favours this order. The model fades them out between 12 and 24 Å, and each sum is of the faded ones, though the chief couplings are given whole. Pairs that the crystal's symmetry relates have different couplings in this order, which no Heisenberg model on a rigid lattice would give. The couplings are therefore averaged, and then add up to: Cr +360 meV. In the model, parallel spins lie 299 meV per spin above this order, with the structure held.", "Cooled in UppASD, the model ends in a spiral or canted state, 3.8 meV per spin below this order. That gain is 2.1% of the cooled state's energy. In that state the Cr–Cr pairs at 7.09 Å that are opposed in this order have a mean cosine of 0.00, and the Cr–Cr pairs at 7.09 Å that are parallel in this order have a mean cosine of 0.00. That is for the averaged couplings. With those that were calculated, a small turn lowers this order's energy markedly, so a canted state or another order may lie lower.", "In a classical Monte Carlo (UppASD) the cooled state orders at 898 K, against 1420 K in mean field. Since that state isn't the collinear order that was calculated, neither of its temperatures is given as a value. Couplings from small turns may not hold so far from the calculated order, so they suggest only that turning some spins would lower it.", "The response is on a k-mesh of 972 points, with a smearing of 0.1 eV.", "A metal's distant couplings converge slowly. In our test on 142 metals of up to 16 atoms, by the force theorem, a k-mesh 1.5 times as fine, with the couplings faded out by 36 Å, changed the mean-field temperature by a median 1%. It changed those stiffnesses and magnon speeds that we would give as values by a median 3%, and one in ten by over 14%, and it reversed the order's stability against small turns in 9 of the metals."]}, "run_times": {"this_property": ["r²SCAN single point (6 atoms, 200 k-points, spin-polarised, light settings): 7 s on 4 vCPUs (AMD EPYC).", "r²SCAN single point with exchange couplings (6 atoms, 972 k-points, spin-polarised): 14 min on 8 vCPUs (Intel Xeon).", "UppASD, classical Heisenberg Monte Carlo temperature scan with the model's ground state (2 spins and 1,396 couplings per cell, supercells of some thousands of spins): 10 min on 4 vCPUs (AMD EPYC).", "Together these used 2.6 vCPU-hours."]}}